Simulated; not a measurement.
{"formula": "Tl2MoO2F4", "space_group": "Ama2", "property": "relaxed structure and formation energy", "method": {"name": "r²SCAN", "program": "our DFT code", "known_error": "On oxides and halides in our tests, it missed measured formation enthalpies by 0.07 eV per atom and volumes by 1% on average. Its competing phases and elements may have used any of our builds. Put on one zero, their energies agreed within 0.13 meV per atom in nine of ten, but about one magnetic run in fifty ended in another state."}, "notes": ["A learned potential took the relaxation's first steps, and DFT finished it. No distortion of lower symmetry was looked for, except any that an order of spins or orbitals brings, so the crystal may be unstable against one.", "The values with spin–orbit coupling rest on a further run, with no atom moved. All the others leave it out. In our tests on six compounds, our DFT code and VASP differed by 0.01 eV per atom on average in the coupling's effect on the formation energy.", "The hull is built from a list of measured and predicted phases of these elements, in the same method. Most of those were relaxed by a learned potential and then loosely by DFT, which in a few left the potential's cell as it was.", "In our tests the cohesive energies of 22 transition metals missed by 0.4 eV per atom on average, and a compound carries its elements' errors in proportion.", "Without spin–orbit coupling, which lowers free atoms of Tl, Pb, Bi and Po, the cohesive energy is too high.", "A label such as Tl1 counts that element's sites, in the structure's order.", "The formation energy is relative to hcp Tl, bcc Mo, O₂ molecules and F₂ molecules.", "Our list of phases has no other structure of this formula, so none was compared.", "In a wide-gap oxide of Ti, V, Nb, Ta, Mo or W, the gap in r²SCAN is typically 0 to 15% below the measured edge of absorption, by our tests."], "values": {"formation_energy_eV_per_atom": -2.274, "energy_above_hull_meV_per_atom": 0, "cohesive_energy_eV_per_atom": 4.38, "band_gap_eV": 3.37, "gap_is_direct": false, "least_direct_gap_eV": 3.44, "density_g_per_cm3": 6.72, "volume_Å3_per_atom": 16.82, "magnetic_order": "none", "formation_energy_with_spin_orbit_eV_per_atom": -2.229, "band_gap_with_spin_orbit_eV": 3.35, "least_direct_gap_with_spin_orbit_eV": 3.4, "dimensions_of_bonding": 3, "is_polar": true, "nearest_neighbours_Å": {"Mo–O": 1.72, "Mo–F": 1.89, "Tl–F": 2.71}, "neighbours": {"Tl1": "4 F (2 at 2.71, 1 at 2.75 and 1 at 2.78 Å) [TlF₄, all to one side, with angles of 66, 73, 102 and 112°; 2 more F at 3.29 Å]", "Tl2": "9 F at 2.79 to 3.41 Å and 4 O (2 at 2.88 and 2 at 3.11 Å)", "Mo": "2 O at 1.72 Å and 4 F (1 at 1.89, 1 at 1.97 and 2 at 2.07 Å) [MoO₂F₄ octahedron, uneven bonds, angles 76 to 102°]", "O": "1 Mo at 1.72 Å and 1 Tl at 2.88 Å (Mo–O–Tl 109°)", "F1": "1 Mo at 1.89 Å and 2 Tl at 2.78 and 3.31 Å", "F2": "1 Mo at 1.97 Å and 5 Tl (2 at 2.75 to 2.84 and 3 at 3.32 to 3.41 Å)", "F3": "1 Mo at 2.07 Å and 3 Tl (1 at 2.71, 1 at 2.79 and 1 at 3.10 Å)"}, "shortest_distances_of_other_pairs_Å": {"Tl–Mo": 3.68, "Tl–Tl": 3.81}, "lowest_mixture_of_other_formulas": [{"formula": "TlMoO2F3", "space_group": "Imma", "share_of_atoms": 0.778, "formation_energy_eV_per_atom": -2.345, "structure_is_from": "OQMD"}, {"formula": "TlF", "space_group": "Pbcm", "share_of_atoms": 0.222, "formation_energy_eV_per_atom": -1.882, "structure_is_from": "the Materials Project"}], "energy_above_that_mixture_meV_per_atom": -31}, "structure": {"cell": {"a": 6.79, "b": 14.496, "c": 6.152}, "sites": [["Tl", "4b", 0.25, 0.0597, 0], ["Tl", "4b", 0.25, 0.2377, 0.485], ["Mo", "4b", 0.25, 0.3823, 0.9925], ["O", "8c", 0.0538, 0.3773, 0.1686], ["F", "4b", 0.25, 0.0105, 0.4376], ["F", "4b", 0.25, 0.248, 0.9466], ["F", "8c", 0.0615, 0.3742, 0.7281]], "relaxed_in": "r²SCAN", "before_relaxation": {"source": "a guess, made by putting other elements into another crystal's structure, and relaxing or resizing it with learned potentials", "space_group": "Ama2", "cell": {"a": 6.958, "b": 14.185, "c": 6.069}, "sites": [["Tl", "4b", 0.25, 0.0531, 0], ["Tl", "4b", 0.25, 0.2332, 0.4845], ["Mo", "4b", 0.25, 0.3842, 0.9985], ["O", "8c", 0.0586, 0.3803, 0.1779], ["F", "4b", 0.25, 0.0163, 0.4482], ["F", "4b", 0.25, 0.2476, 0.9537], ["F", "8c", 0.0661, 0.3783, 0.7315]]}}, "notes_on_the_results": {"notes": ["Through its 4 F, Tl1 shares a face with 1 Tl, edges with 2 Tl, and corners with 1 Tl (Tl–F–Tl 94°) and 4 Mo. Through its 4 O and 9 F, Tl2 shares faces with 5 Tl and 4 Mo, edges with 2 Tl, and corners with 5 Tl and 1 Mo. Through its 2 O and 4 F, Mo shares faces with 4 Tl, and corners with 5 Tl.", "The relaxed crystal is itself among the listed phases, one built by analogy with a form of Rb₂MoO₂F₄.", "No moments survive from a start with parallel spins.", "The band gap is indirect, from the zone-boundary point k = (0, 0.5, 0.5) to the zone-boundary point k = (0, 1, 0). The least direct gap lies at the zone-boundary point k = (0.5, 0.5, 0.5). Here k is in the reciprocal axes of the conventional cell."]}, "run_times": {"relaxation_and_ground_state": ["The learned potential PET-MAD, first guess at the structure, which DFT may not use (18 atoms): 19 s on 4 vCPUs (AMD EPYC).", "Our DFT code, r²SCAN single point, 2 runs (18 atoms): 9 s (24 k-points) and 23 s (36 k-points, spin-polarised) on 4 vCPUs (Intel Xeon).", "Our DFT code, r²SCAN relaxation (18 atoms, 36 k-points, 10 steps): 24 s on 4 vCPUs (AMD EPYC).", "Our DFT code, r²SCAN relaxation (18 atoms, 144 k-points, 2 steps): 10 s on 16 vCPUs (AMD EPYC).", "Our DFT code, r²SCAN single point with band energies, 2 runs (18 atoms, 36 k-points): 13 s (bands at 63 k-points) and 13 s (bands at 47 k-points) on 16 vCPUs (AMD EPYC).", "Our DFT code, r²SCAN single point with band energies (18 atoms, 36 k-points, bands at 8 k-points): 16 s on 4 vCPUs (Intel Xeon).", "Our DFT code, r²SCAN+SOC single point with band energies (18 atoms, 24 k-points, bands at 10 k-points): 12 s on 16 vCPUs (AMD EPYC).", "Together these used 19 vCPU-minutes."]}}